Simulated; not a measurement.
{"formula": "Co2MnPaO6", "space_group": "P1", "property": "band gap", "method": {"name": "HSE06, without phonons or spin–orbit coupling, but for the values that name the coupling", "program": "dft", "known_error": "In our tests on 44 magnetic insulators of 3d metals, HSE06 missed the measured gap, mostly an edge of absorption, by 0.7 eV on average, and was usually too wide."}, "notes": ["The least direct gap is taken within one spin.", "HSE06's band edges were sought on its k-mesh, at points where the ground state's bands lie at or near their edges, and where its own levels pointed to a narrower gap. So a place that symmetry doesn't fix is usually taken from those bands, and is only rough.", "Excitations within a partly filled d shell can absorb light far below this gap.", "That is with the moments along c, and is only an estimate, since a magnet's band edges may be other states in the two methods.", "Coordinates of k are in the reciprocal axes of the conventional cell.", "The remaining notes are on the crystal's structure and ground state.", "Few compounds of Pa have been made, so a missing competing phase is likelier than usual.", "r²SCAN+U can choose the wrong magnetic order, or give one to a crystal that really has none."], "structure": {"cell": {"a": 5.278, "b": 5.501, "c": 5.543, "alpha": 64, "beta": 63.22, "gamma": 58.37}, "sites": [["Co", "1a", 0, 0, 0], ["Co", "1a", 0.493, 0.477, 0.5108], ["Mn", "1a", 0.2785, 0.2842, 0.1299], ["Pa", "1a", 0.773, 0.7787, 0.6377], ["O", "1a", 0.0807, 0.3682, 0.8625], ["O", "1a", 0.1706, 0.8644, 0.3362], ["O", "1a", 0.3696, 0.6967, 0.8154], ["O", "1a", 0.5462, 0.1899, 0.3355], ["O", "1a", 0.6622, 0.0916, 0.8601], ["O", "1a", 0.8968, 0.5316, 0.3461]], "relaxed_in": "r²SCAN+U (U = 2.3 eV on Co and 1.7 eV on Mn)", "starting_structure": "a calculated one from the Alexandria database"}, "values": {"band_gap_eV": 2.67, "gap_type": "indirect", "valence_top_at": "zone-boundary point k = (0, 0, 0.5)", "conduction_bottom_at": "zone-boundary point k = (0.5, 0.5, 0)", "least_direct_gap_eV": 2.91, "least_direct_gap_at": "near k = (0.38, 0.21, −0.08)", "band_gap_with_spin_orbit_eV": 2.65, "sizes_of_the_largest_moments_within_atomic_spheres_μB": {"Mn": 3.36, "Co": 2.57}}, "ground_state": {"method": "r²SCAN+U", "program": "dft", "energy_above_hull_meV_per_atom": 80, "band_gap_eV": 1.38, "band_gap_with_spin_orbit_eV": 1.37, "magnetic_order": "ferrimagnetic"}, "notes_on_the_results": {"notes": ["Both edges belong to the majority spin.", "The gap with spin–orbit coupling is HSE06's, less the 0.02 eV that the coupling takes from the gap in r²SCAN+U on this structure."]}, "run_times": {"this_property": ["HSE06 single point with band energies (10 atoms, 4×4×4 k-mesh, bands at 1 k-point, spin-polarised): 2.6 min on 16 vCPUs (AMD EPYC)."]}}